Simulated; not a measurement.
{"formula": "Sr3La3Ge4", "space_group": "Amm2", "property": "altermagnetism and spin splitting", "method": {"name": "r²SCAN", "program": "dft", "known_error": "Its classing of a given order agreed with a second analysis for all 137 antiferromagnets in our tests, so it is as sure as the calculated order and structure."}, "notes": ["In the calculated order, spins are parallel out to 4.62 Å, and opposed in all of the La2–La2 pairs at 6.04 Å and in none at 6.07 Å. An element's sites are numbered as they come in the structure. The real crystal's pattern can be another."], "caution": "The crystal's structure or ground state is in some doubt; see the notes after the results.", "values": {"is_altermagnet": false, "largest_spin_moment_within_a_sphere_μB": 0.14}, "structure": {"cell": {"a": 4.62, "b": 11.346, "c": 11.563}, "sites": [["Sr", "2a", 0, 0, 0], ["Sr", "4e", 0.5, 0.2474, 0.0786], ["La", "2a", 0, 0, 0.6575], ["La", "4d", 0, 0.1732, 0.3303], ["Ge", "2b", 0.5, 0, 0.2244], ["Ge", "2b", 0.5, 0, 0.4451], ["Ge", "4e", 0.5, 0.1144, 0.8223]], "relaxed_in": "r²SCAN", "starting_structure": "a calculated one from the Alexandria database"}, "ground_state": {"method": "r²SCAN", "program": "dft", "energy_above_hull_meV_per_atom": 80, "magnetic_order": "antiferromagnetic"}, "notes_on_the_results": {"notes": ["It isn't an altermagnet, since a translation takes one spin's atoms to the other's, which makes the two spins' bands the same at every k-point. None of the orders that were searched is one.", "The remaining notes are on the crystal's structure and ground state.", "Only some starts reach its moments, and DFT often gives such a metal moments that the real one lacks, so this one's may not be real."]}}